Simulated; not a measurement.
{"material": "amorphous SiO₂/largely crystalline HfO₂ with an oxide layer of 75% Nb and 25% Mo", "family": "dipole layers between amorphous silica and largely crystalline hafnia", "design": {"dopant": "Mo", "codopant": "Nb", "share": 75}, "added_cations_1e14_per_cm2": {"Mo": 1.81, "Nb": 5.44}, "method": "Learned potentials made this structure. NEP89 quenched the two films, and PET-MAD relaxed them, and then, with every mass set to 25 u, melted the middle of the stack at 5000 K, held it at 3200 K for 4.5 ps, cooled it to 1400 K in 9 ps and then to 100 K, and relaxed it. r²SCAN at 500 eV (PAW, Γ point, dipole correction) then relaxed it for up to 12 steps, towards 0.12 eV/Å. Atoms tagged 0 stayed where the potentials put them, and those tagged 2 moved as one body. The undoped stacks' and crystalline oxides' values were calculated beforehand in the DFT code, with the same PAW files. A threshold shift is the vacuum step of a blank, which is the same stack with a layer of HfO₂, less this stack's.", "check_against_measurements": "This method missed its check: for six elements, differences between mean shifts were 0.32 V off, where 0.25 was allowed and predicting no change gives 0.44. That supports a large change's direction, and not its size. The other quantities are unchecked. No measured shift was compared for Mo. No measured shift was compared for Nb.", "limits": "There is no silicon channel, gate metal or fixed charge, and the layer was put at the interface by hand. The potentials have no explicit long-range electrostatics. PET-MAD's energies favour large dipoles more than r²SCAN's do, so it probably exaggerates differences between layers. The slab's free faces can set its gap. The melt's height is fixed by an assumed volume for each oxide, which the added thickness mostly repeats.", "note": "This is one small glass. Its step scatters from glass to glass by 0.6 to 1.2 V, depending on the layer, so only the mean of many is a prediction. A state's shares are as the DFT code divides it among the atoms, and another division would give other shares.", "zero_of_the_shifts": "The blank only adds HfO₂ to HfO₂, which should shift nothing, yet its vacuum step lies 0.26 ± 0.05 V from that of the stack with no layer, for an unknown cause. So the zero of these shifts is unsure by about that much, and those from the blank were mostly more negative than the measured ones. This layer's mean shift is negative from the blank and positive from the stack with no layer, so the calculation doesn't show which way it moves a threshold.", "threshold_shift_of_all_cells_V": {"mean": -0.178, "standard_error": 0.065, "cells": 124, "mean_from_the_stack_with_no_layer": 0.084}, "r2SCAN": {"vacuum_step_hafnia_less_silica_eV": -1.097, "slab_gap_eV": 2.221, "highest_filled_state_shares": {"Si": 0.0, "O": 0.95, "Hf": 0.05, "Nb": 0.0, "Mo": 0.0}, "lowest_empty_state_shares": {"Si": 0.0, "O": 0.36, "Hf": 0.01, "Nb": 0.06, "Mo": 0.57}, "threshold_shift_V": -0.447, "largest_force_left_eV_per_angstrom": 0.119, "dopants": {"Mo": {"effective_coordination_number": 4.21, "oxygen_bond_angstrom": 1.786, "share_of_its_oxygens_on_Si": 0.0, "share_of_its_oxygens_on_Hf": 0.62}, "Nb": {"effective_coordination_number": 4.7, "oxygen_bond_angstrom": 1.929, "share_of_its_oxygens_on_Si": 0.08, "share_of_its_oxygens_on_Hf": 0.65}}, "Si_O_Si_bridges": 47, "oxygens_on_one_Si": 2, "O_O_bonds": 0}, "structure_from_the_learned_potentials": {"cell_angstrom": [10.5, 10.5, 30.0], "elements": "Si O Si Si Si O O O O Si O O Si O O O O O Si O O Si O O Si Si O Si O Si O O O O Si O O Si O Si O O O Si Si O Si Si Si O Si O O O Si O O O O O O O O Si O O O O O Si O O Hf O Hf O O O O O O Hf O O O Hf Hf O Hf O O Hf Hf Hf O O Hf O Hf O O Hf Hf Hf O Hf O O O Hf O O Hf Hf Hf O O O O O O Hf O O Hf O O O O O O O O O O Hf O O Hf Hf O O O O O O Nb O O Nb O O Mo Nb O O O O O Nb O O O O O Mo O O O Nb O Nb O", "tags": "00001001110001000001110011011001110110111000011011000011100110111100100022121212221221212222211121112112212222112212212112211122222111111211111111111111111111111111111111111", "positions_angstrom": [[8.664, 9.329, 6.237], [10.185, 8.838, 6.176], [7.684, 6.596, 6.09], [7.259, 2.282, 8.516], [8.953, 8.555, 11.153], [2.057, 10.131, 6.158], [5.978, 1.662, 7.722], [2.802, 5.672, 11.43], [4.702, 7.575, 11.894], [2.799, 2.383, 9.075], [9.453, 3.037, 5.243], [3.985, 9.291, 7.633], [4.941, 5.082, 6.263], [10.246, 0.149, 9.274], [10.035, 4.465, 7.492], [1.264, 8.725, 8.222], [8.048, 9.364, 7.757], [1.68, 3.224, 8.289], [7.469, 8.053, 8.556], [3.557, 9.862, 12.554], [3.598, 7.327, 9.536], [1.968, 9.927, 12.232], [6.226, 5.941, 5.747], [8.746, 0.332, 5.627], [5.266, 4.378, 9.194], [4.067, 6.481, 10.855], [8.416, 2.32, 7.401], [9.233, 0.85, 10.349], [4.15, 3.217, 9.343], [5.539, 1.998, 6.176], [4.389, 0.881, 5.906], [0.488, 6.145, 12.474], [10.288, 8.219, 10.295], [7.856, 1.409, 9.735], [3.386, 0.126, 6.947], [2.21, 1.986, 10.508], [0.65, 4.988, 9.986], [2.026, 5.938, 6.111], [8.836, 10.173, 11.417], [4.825, 9.213, 11.755], [6.746, 3.707, 9.102], [6.88, 1.986, 5.254], [7.811, 8.13, 5.489], [4.512, 8.522, 8.934], [0.859, 4.606, 8.406], [10.058, 2.025, 11.088], [1.086, 2.157, 11.646], [1.22, 8.806, 6.6], [1.274, 5.133, 11.503], [5.2, 5.391, 10.452], [9.922, 4.499, 5.863], [8.8, 5.603, 5.468], [1.813, 5.718, 7.712], [5.887, 7.891, 8.416], [0.111, 7.514, 13.26], [1.227, 3.662, 12.224], [6.168, 9.867, 12.392], [4.932, 5.23, 7.867], [3.539, 5.602, 5.645], [1.854, 9.733, 10.616], [1.37, 0.897, 12.646], [0.9, 5.006, 5.347], [4.803, 9.557, 10.167], [0.694, 9.345, 9.568], [7.766, 8.068, 10.159], [9.13, 7.912, 12.625], [4.967, 3.49, 5.952], [1.839, 7.519, 5.858], [1.165, 8.716, 12.934], [8.409, 1.913, 5.83], [7.998, 6.759, 7.704], [3.024, 1.074, 8.191], [6.126, 5.164, 23.231], [7.238, 3.414, 22.94], [4.498, 0.019, 20.581], [9.96, 10.411, 22.743], [3.658, 5.142, 17.577], [7.569, 1.664, 24.754], [5.9, 3.4, 19.242], [4.76, 1.661, 24.706], [9.958, 3.406, 22.739], [3.462, 10.411, 24.33], [5.924, 0.125, 15.609], [1.99, 10.41, 22.938], [7.24, 10.416, 22.941], [1.677, 8.674, 19.382], [0.875, 1.661, 23.22], [1.44, 8.606, 17.222], [0.876, 8.661, 23.222], [2.318, 8.662, 24.752], [2.317, 1.664, 24.746], [8.714, 3.411, 24.328], [0.876, 5.16, 23.221], [9.639, 3.481, 20.622], [8.455, 1.853, 20.44], [8.493, 3.909, 18.649], [6.127, 8.665, 23.229], [0.091, 7.305, 14.859], [9.689, 6.912, 20.633], [8.499, 5.148, 20.904], [4.71, 10.414, 22.747], [4.221, 6.896, 20.679], [1.957, 4.992, 19.227], [8.714, 10.413, 24.33], [7.571, 5.162, 24.757], [1.635, 1.608, 19.341], [10.012, 1.662, 24.699], [4.761, 5.162, 24.705], [1.989, 6.911, 22.939], [6.124, 1.664, 23.23], [1.021, 1.394, 17.285], [0.607, 5.2, 20.891], [3.463, 6.91, 24.331], [3.46, 3.411, 24.33], [9.405, 10.497, 20.696], [9.957, 6.91, 22.739], [4.76, 8.661, 24.702], [0.644, 8.446, 21.128], [2.317, 5.161, 24.751], [9.199, 8.855, 16.794], [5.814, 1.634, 21.126], [8.716, 6.911, 24.33], [7.57, 8.667, 24.756], [3.188, 1.497, 20.791], [4.431, 3.278, 20.639], [2.936, 3.221, 19.105], [4.709, 6.911, 22.746], [10.012, 5.159, 24.696], [4.709, 3.411, 22.747], [1.989, 3.413, 22.934], [10.012, 8.656, 24.698], [6.403, 8.662, 17.731], [8.564, 8.596, 20.948], [5.863, 8.75, 21.015], [2.7, 6.895, 19.256], [5.514, 8.659, 16.05], [0.128, 7.245, 18.852], [7.238, 6.915, 22.946], [6.972, 1.621, 18.916], [6.945, 5.182, 19.49], [3.342, 5.048, 20.804], [6.974, 8.667, 14.645], [7.792, 10.23, 19.39], [4.821, 6.783, 15.567], [8.608, 1.199, 17.451], [3.59, 1.414, 15.909], [9.847, 1.142, 16.152], [5.39, 0.457, 18.875], [8.12, 6.916, 19.17], [10.273, 7.509, 16.778], [8.703, 0.607, 14.568], [0.998, 5.185, 17.337], [5.199, 2.011, 15.516], [9.872, 4.279, 17.294], [3.65, 9.325, 15.895], [5.634, 6.83, 19.313], [6.441, 5.227, 17.279], [9.864, 3.033, 15.84], [9.101, 5.865, 16.743], [2.203, 10.284, 16.583], [5.811, 5.1, 21.162], [0.778, 10.409, 15.384], [6.228, 2.307, 16.886], [0.391, 3.382, 18.995], [3.334, 8.819, 20.661], [4.926, 5.238, 16.441], [6.02, 1.76, 13.914], [4.786, 3.872, 15.216], [0.481, 1.773, 21.075], [7.053, 10.398, 14.027], [2.712, 10.423, 18.557], [7.051, 8.452, 19.499], [0.318, 10.352, 19.373]]}, "structure_after_r2SCAN": {"cell_angstrom": [10.5, 10.5, 30.0], "elements": "Si O Si Si Si O O O O Si O O Si O O O O O Si O O Si O O Si Si O Si O Si O O O O Si O O Si O Si O O O Si Si O Si Si Si O Si O O O Si O O O O O O O O Si O O O O O Si O O Hf O Hf O O O O O O Hf O O O Hf Hf O Hf O O Hf Hf Hf O O Hf O Hf O O Hf Hf Hf O Hf O O O Hf O O Hf Hf Hf O O O O O O Hf O O Hf O O O O O O O O O O Hf O O Hf Hf O O O O O O Nb O O Nb O O Mo Nb O O O O O Nb O O O O O Mo O O O Nb O Nb O", "tags": "00001001110001000001110011011001110110111000011011000011100110111100100022121212221221212222211121112112212222112212212112211122222111111211111111111111111111111111111111111", "positions_angstrom": [[8.664, 9.329, 6.237], [10.185, 8.838, 6.176], [7.684, 6.596, 6.09], [7.259, 2.282, 8.516], [8.919, 8.529, 11.128], [2.057, 10.131, 6.158], [5.978, 1.662, 7.722], [2.762, 5.645, 11.392], [4.639, 7.547, 11.863], [2.79, 2.374, 9.083], [9.453, 3.037, 5.243], [3.985, 9.291, 7.633], [4.941, 5.082, 6.263], [10.245, 0.136, 9.246], [10.035, 4.465, 7.492], [1.264, 8.725, 8.222], [8.048, 9.364, 7.757], [1.68, 3.224, 8.289], [7.469, 8.053, 8.556], [3.464, 9.764, 12.601], [3.596, 7.306, 9.5], [1.866, 9.854, 12.286], [6.226, 5.941, 5.747], [8.746, 0.332, 5.627], [5.258, 4.366, 9.189], [4.029, 6.449, 10.821], [8.416, 2.32, 7.401], [9.232, 0.827, 10.331], [4.144, 3.206, 9.343], [5.539, 1.998, 6.176], [4.389, 0.881, 5.906], [0.454, 6.11, 12.472], [10.233, 8.17, 10.241], [7.856, 1.403, 9.727], [3.386, 0.126, 6.947], [2.208, 1.947, 10.512], [0.617, 4.964, 9.983], [2.026, 5.938, 6.111], [8.854, 10.138, 11.374], [4.711, 9.177, 11.725], [6.742, 3.706, 9.097], [6.88, 1.986, 5.254], [7.811, 8.13, 5.489], [4.512, 8.522, 8.934], [0.859, 4.606, 8.406], [10.06, 1.997, 11.073], [1.08, 2.119, 11.647], [1.22, 8.806, 6.6], [1.238, 5.1, 11.501], [5.183, 5.371, 10.452], [9.922, 4.499, 5.863], [8.8, 5.603, 5.468], [1.813, 5.718, 7.712], [5.887, 7.891, 8.416], [-0.02, 7.44, 13.278], [1.221, 3.628, 12.222], [6.071, 9.858, 12.288], [4.932, 5.23, 7.867], [3.539, 5.602, 5.645], [1.774, 9.663, 10.67], [1.339, 0.86, 12.663], [0.9, 5.006, 5.347], [4.691, 9.573, 10.157], [0.656, 9.313, 9.565], [7.716, 8.054, 10.156], [9.042, 7.842, 12.577], [4.967, 3.49, 5.952], [1.839, 7.519, 5.858], [1.051, 8.66, 13.012], [8.409, 1.913, 5.83], [7.998, 6.759, 7.704], [3.024, 1.074, 8.191], [5.22, 4.779, 23.181], [6.332, 3.029, 22.891], [3.575, -0.422, 20.535], [9.053, 10.026, 22.693], [2.867, 4.85, 17.51], [6.662, 1.28, 24.705], [5.141, 3.007, 19.25], [3.853, 1.276, 24.657], [9.052, 3.022, 22.689], [2.556, 10.026, 24.28], [5.284, -0.215, 15.654], [1.084, 10.025, 22.888], [6.333, 10.031, 22.891], [0.846, 8.313, 19.374], [-0.032, 1.276, 23.17], [0.79, 8.247, 17.236], [-0.03, 8.276, 23.173], [1.412, 8.277, 24.703], [1.411, 1.279, 24.696], [7.808, 3.026, 24.278], [-0.03, 4.775, 23.171], [8.799, 3.135, 20.544], [7.637, 1.476, 20.37], [7.765, 3.727, 18.591], [5.221, 8.28, 23.179], [-0.229, 7.129, 14.845], [8.793, 6.56, 20.572], [7.614, 4.77, 20.884], [3.804, 10.029, 22.697], [3.354, 6.495, 20.641], [1.144, 4.572, 19.198], [7.807, 10.028, 24.28], [6.664, 4.777, 24.707], [0.84, 1.246, 19.359], [9.106, 1.277, 24.649], [3.854, 4.778, 24.656], [1.082, 6.526, 22.889], [5.218, 1.279, 23.18], [0.346, 1.001, 17.316], [-0.279, 4.843, 20.811], [2.556, 6.525, 24.281], [2.554, 3.026, 24.28], [8.617, 10.092, 20.632], [9.051, 6.525, 22.689], [3.854, 8.276, 24.653], [-0.3, 8.133, 21.077], [1.411, 4.776, 24.702], [8.677, 8.749, 16.585], [4.963, 1.198, 21.019], [7.81, 6.526, 24.281], [6.664, 8.282, 24.706], [2.359, 1.154, 20.803], [3.61, 2.902, 20.593], [2.183, 2.83, 19.03], [3.803, 6.527, 22.696], [9.106, 4.774, 24.646], [3.803, 3.026, 22.698], [1.083, 3.028, 22.884], [9.106, 8.272, 24.649], [5.828, 8.136, 17.548], [7.643, 8.225, 20.918], [4.978, 8.375, 20.976], [1.797, 6.5, 19.274], [4.907, 8.275, 15.909], [-0.797, 7.04, 18.764], [6.332, 6.53, 22.896], [6.111, 1.147, 18.969], [6.085, 4.849, 19.443], [2.472, 4.636, 20.783], [6.324, 8.401, 14.487], [7.112, 9.822, 19.254], [4.129, 6.416, 15.458], [7.88, 0.92, 17.476], [2.9, 0.999, 15.878], [9.194, 0.771, 16.276], [4.694, -0.245, 18.888], [7.233, 6.567, 19.16], [9.599, 7.274, 16.692], [8.176, 0.315, 14.599], [0.192, 4.944, 17.363], [4.512, 1.63, 15.554], [9.067, 4.058, 17.211], [3.025, 8.934, 15.922], [4.746, 6.496, 19.24], [5.647, 4.845, 17.254], [9.191, 2.677, 15.91], [8.394, 5.655, 16.516], [1.591, 9.917, 16.588], [4.912, 4.761, 21.099], [0.258, 10.107, 15.359], [5.423, 1.904, 17.008], [-0.39, 3.002, 18.938], [2.428, 8.394, 20.728], [4.15, 4.899, 16.381], [5.429, 1.48, 13.984], [4.023, 3.468, 15.24], [-0.379, 1.394, 21.036], [6.51, 10.211, 14.101], [2.005, 10.051, 18.671], [6.175, 8.14, 19.438], [-0.464, 10.008, 19.306]]}, "run_times": ["melt and quench of 2 cells with the learned potential PET-MAD, 64 runs (173 atoms): 2,499 to 8,274 s each on 4 vCPUs (AMD EPYC, Intel Xeon).", "r²SCAN relaxation, 127 runs (173 atoms): 129 to 1,338 s each on 16 vCPUs (AMD EPYC, Intel Xeon).", "HSE06 single point, 4 runs (173 atoms): 445 to 1,099 s each on 16 vCPUs (AMD EPYC, Intel Xeon)."]}